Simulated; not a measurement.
{"material": "amorphous SiO₂/largely crystalline HfO₂ with an oxide layer of 75% Mo and 25% Sc", "family": "dipole layers between amorphous silica and largely crystalline hafnia", "design": {"dopant": "Sc", "codopant": "Mo", "share": 75}, "added_cations_1e14_per_cm2": {"Mo": 5.44, "Sc": 1.81}, "method": "Learned potentials made this structure. NEP89 quenched the two films, and PET-MAD relaxed them, and then, with every mass set to 25 u, melted the middle of the stack at 5000 K, held it at 3200 K for 4.5 ps, cooled it to 1400 K in 9 ps and then to 100 K, and relaxed it. r²SCAN at 500 eV (PAW, Γ point, dipole correction) then relaxed it for up to 12 steps, towards 0.12 eV/Å. Atoms tagged 0 stayed where the potentials put them, and those tagged 2 moved as one body. The undoped stacks' and crystalline oxides' values were calculated beforehand in the DFT code, with the same PAW files. A threshold shift is the vacuum step of a blank, which is the same stack with a layer of HfO₂, less this stack's.", "check_against_measurements": "This method missed its check: for six elements, differences between mean shifts were 0.32 V off, where 0.25 was allowed and predicting no change gives 0.44. That supports a large change's direction, and not its size. The other quantities are unchecked. No measured shift was compared for Mo. Measured with Sc alone, in other stacks: −0.05 V for a whole film of its oxide, with fixed charge taken out (Adachi et al., ECS Transactions 11(4), 157, 2007).", "limits": "There is no silicon channel, gate metal or fixed charge, and the layer was put at the interface by hand. The potentials have no explicit long-range electrostatics. PET-MAD's energies favour large dipoles more than r²SCAN's do, so it probably exaggerates differences between layers. The slab's free faces can set its gap. The melt's height is fixed by an assumed volume for each oxide, which the added thickness mostly repeats.", "note": "This is one small glass. Its step scatters from glass to glass by 0.6 to 1.2 V, depending on the layer, so only the mean of many is a prediction. A state's shares are as the DFT code divides it among the atoms, and another division would give other shares.", "zero_of_the_shifts": "The blank only adds HfO₂ to HfO₂, which should shift nothing, yet its vacuum step lies 0.26 ± 0.05 V from that of the stack with no layer, for an unknown cause. So the zero of these shifts is unsure by about that much, and those from the blank were mostly more negative than the measured ones. This layer's mean shift is negative from the blank and positive from the stack with no layer, so the calculation doesn't show which way it moves a threshold.", "threshold_shift_of_all_cells_V": {"mean": -0.142, "standard_error": 0.07, "cells": 127, "mean_from_the_stack_with_no_layer": 0.121}, "r2SCAN": {"vacuum_step_hafnia_less_silica_eV": -1.043, "slab_gap_eV": 2.724, "highest_filled_state_shares": {"O": 0.95, "Si": 0.0, "Hf": 0.05, "Mo": 0.0, "Sc": 0.0}, "lowest_empty_state_shares": {"O": 0.41, "Si": 0.01, "Hf": 0.01, "Mo": 0.56, "Sc": 0.01}, "threshold_shift_V": -0.602, "largest_force_left_eV_per_angstrom": 0.448, "dopants": {"Mo": {"effective_coordination_number": 3.99, "oxygen_bond_angstrom": 1.782, "share_of_its_oxygens_on_Si": 0.16, "share_of_its_oxygens_on_Hf": 0.44}, "Sc": {"effective_coordination_number": 5.48, "oxygen_bond_angstrom": 2.091, "share_of_its_oxygens_on_Si": 0.23, "share_of_its_oxygens_on_Hf": 0.54}}, "Si_O_Si_bridges": 45, "oxygens_on_one_Si": 6, "O_O_bonds": 0}, "structure_from_the_learned_potentials": {"cell_angstrom": [10.5, 10.5, 30.0], "elements": "O Si Si O O Si Si O O Si O O Si O O O O O Si O O O O O O O O O Si O O Si O O O Si Si O O O Si O O O Si O O Si O O Si Si Si O Si O O O O Si O O Si Si Si O Si Si O O O O O O Hf O Hf Hf O O O O Hf Hf O Hf O O O O O O Hf Hf O O Hf Hf O O Hf O O Hf Hf O O O O Hf Hf O O Hf O O Hf O O O O O Hf O O Hf O Hf O Hf O O O O Hf O O O Hf O O O O Hf O O O O O O O O O O Mo O Mo O O Sc O Mo O O O Mo O O O Mo O Sc Mo", "tags": "01110100000101101000111101010101000000001111011110100011100101011101100111221122212122111222121122112212222111121121112212121211122222121122112111111111111111111111111111111", "positions_angstrom": [[0.079, 10.281, 7.529], [8.127, 3.435, 12.362], [6.936, 5.758, 10.651], [0.674, 3.415, 9.633], [1.404, 2.57, 7.326], [7.023, 3.389, 8.91], [5.028, 10.358, 6.894], [2.867, 2.865, 5.215], [10.083, 4.404, 7.549], [9.795, 4.608, 5.938], [2.537, 8.238, 8.298], [8.549, 3.263, 9.378], [1.362, 2.436, 5.704], [9.108, 8.439, 11.613], [4.973, 0.594, 11.064], [9.0, 10.304, 5.37], [7.674, 7.029, 9.996], [5.268, 10.115, 8.473], [1.043, 3.939, 8.125], [8.203, 4.44, 5.586], [8.857, 9.105, 9.025], [5.729, 6.333, 11.54], [2.078, 1.936, 11.905], [0.762, 8.799, 10.17], [4.459, 1.349, 6.59], [0.193, 10.328, 12.31], [0.972, 0.906, 5.314], [4.651, 8.541, 10.478], [0.024, 10.211, 5.892], [2.228, 4.506, 11.58], [4.045, 9.175, 6.361], [5.628, 2.075, 11.137], [6.815, 3.069, 7.37], [0.403, 8.743, 5.371], [2.076, 5.134, 7.73], [9.358, 0.05, 8.582], [3.682, 5.298, 7.952], [0.218, 3.483, 5.177], [10.279, 6.094, 5.488], [7.656, 1.917, 5.251], [4.676, 7.538, 11.756], [0.204, 3.774, 17.815], [7.84, 4.861, 11.649], [4.454, 3.122, 11.485], [0.621, 7.326, 6.111], [3.756, 5.407, 9.571], [6.891, 2.387, 12.117], [5.44, 9.88, 10.078], [6.959, 9.604, 10.574], [2.228, 7.192, 5.9], [0.192, 8.747, 11.719], [4.264, 2.882, 6.061], [7.805, 0.562, 6.115], [8.265, 0.832, 7.66], [9.819, 2.631, 10.13], [6.116, 2.276, 9.623], [6.503, 4.853, 9.373], [6.435, 10.212, 6.111], [4.238, 3.925, 7.319], [2.589, 5.77, 10.655], [4.31, 6.599, 7.199], [1.297, 6.357, 9.884], [3.308, 7.849, 6.909], [3.02, 3.253, 12.18], [1.152, 7.736, 8.994], [9.843, 1.04, 9.77], [7.058, 3.302, 5.799], [8.13, 8.527, 10.336], [3.174, 6.875, 11.663], [5.545, 3.432, 5.182], [0.199, 7.421, 7.695], [9.52, 2.828, 11.725], [7.384, 5.712, 19.168], [9.823, 7.21, 21.207], [4.264, 3.775, 23.297], [0.382, 3.778, 24.772], [5.916, 8.982, 20.738], [3.361, 7.179, 19.556], [5.68, 5.53, 22.814], [3.15, 5.525, 23.009], [2.824, 0.274, 24.82], [4.707, 0.127, 17.572], [6.928, 2.024, 24.398], [0.694, 5.512, 20.724], [8.401, 5.526, 23.01], [6.929, 9.024, 24.398], [1.023, 1.318, 14.718], [1.848, 0.312, 20.679], [4.532, 5.511, 19.253], [8.073, 7.274, 24.821], [5.633, 3.778, 24.769], [5.677, 2.028, 22.812], [3.358, 3.853, 19.643], [1.679, 9.023, 24.399], [4.514, 0.158, 20.951], [9.788, 3.746, 20.878], [1.679, 5.524, 24.4], [4.266, 7.276, 23.299], [9.801, 0.354, 21.156], [10.187, 1.432, 18.837], [1.679, 2.025, 24.398], [0.383, 0.278, 24.771], [2.117, 2.24, 18.993], [9.516, 3.775, 23.298], [9.515, 7.277, 23.298], [0.382, 7.28, 24.774], [0.428, 2.029, 22.814], [7.887, 3.968, 17.152], [9.833, 9.019, 19.303], [8.522, 7.307, 19.666], [8.394, 3.976, 19.268], [3.151, 9.024, 23.01], [2.055, 5.522, 19.183], [0.82, 1.875, 17.083], [8.074, 0.274, 24.82], [1.825, 3.763, 21.009], [8.546, 0.239, 19.32], [4.623, 2.198, 19.244], [2.824, 7.272, 24.822], [3.15, 2.027, 23.008], [7.12, 7.356, 21.105], [8.4, 9.026, 23.009], [3.346, 0.53, 19.17], [2.825, 3.774, 24.823], [2.107, 0.306, 17.427], [9.514, 0.276, 23.296], [7.309, 8.856, 19.068], [6.057, 2.076, 20.673], [7.068, 0.219, 20.78], [4.264, 0.276, 23.297], [5.632, 0.28, 24.77], [0.43, 5.53, 22.815], [8.401, 2.026, 23.008], [5.632, 7.278, 24.773], [0.758, 9.08, 20.708], [0.429, 9.028, 22.814], [1.82, 7.313, 20.928], [4.496, 7.354, 21.194], [6.929, 5.524, 24.399], [5.679, 9.028, 22.815], [2.27, 8.517, 15.718], [4.549, 3.757, 21.231], [8.075, 3.774, 24.822], [0.657, 2.006, 20.608], [6.732, 1.958, 15.561], [8.313, 3.69, 13.954], [9.886, 5.743, 19.072], [0.622, 7.447, 17.6], [10.44, 9.923, 16.519], [6.019, 8.477, 16.215], [10.001, 5.589, 15.943], [7.615, 2.095, 19.234], [4.9, 8.538, 18.976], [2.92, 5.811, 14.314], [1.315, 9.064, 17.076], [2.156, 5.442, 16.647], [3.188, 4.326, 15.31], [4.768, 4.369, 15.876], [2.73, 10.068, 13.443], [5.974, 5.575, 20.735], [2.252, 8.92, 18.953], [0.503, 5.518, 17.3], [0.997, 7.912, 12.786], [7.061, 3.849, 20.831], [9.496, 2.009, 16.056], [1.509, 0.721, 13.179], [2.306, 2.996, 16.271], [3.201, 3.208, 13.775], [4.609, 8.149, 13.211], [6.085, 9.497, 17.55], [7.531, 0.065, 17.429], [2.73, 7.758, 13.767], [8.059, 2.974, 15.69]]}, "structure_after_r2SCAN": {"cell_angstrom": [10.5, 10.5, 30.0], "elements": "O Si Si O O Si Si O O Si O O Si O O O O O Si O O O O O O O O O Si O O Si O O O Si Si O O O Si O O O Si O O Si O O Si Si Si O Si O O O O Si O O Si Si Si O Si Si O O O O O O Hf O Hf Hf O O O O Hf Hf O Hf O O O O O O Hf Hf O O Hf Hf O O Hf O O Hf Hf O O O O Hf Hf O O Hf O O Hf O O O O O Hf O O Hf O Hf O Hf O O O O Hf O O O Hf O O O O Hf O O O O O O O O O O Mo O Mo O O Sc O Mo O O O Mo O O O Mo O Sc Mo", "tags": "01110100000101101000111101010101000000001111011110100011100101011101100111221122212122111222121122112212222111121121112212121211122222121122112111111111111111111111111111111", "positions_angstrom": [[0.079, 10.281, 7.529], [8.099, 3.368, 12.328], [6.955, 5.779, 10.632], [0.649, 3.425, 9.626], [1.404, 2.57, 7.326], [6.974, 3.432, 8.909], [5.028, 10.358, 6.894], [2.867, 2.865, 5.215], [10.083, 4.404, 7.549], [9.795, 4.608, 5.938], [2.537, 8.238, 8.298], [8.491, 3.246, 9.399], [1.362, 2.436, 5.704], [9.129, 8.512, 11.642], [4.992, 0.564, 11.028], [9.0, 10.304, 5.37], [7.893, 6.938, 10.036], [5.268, 10.115, 8.473], [1.043, 3.939, 8.125], [8.203, 4.44, 5.586], [8.818, 9.132, 9.052], [5.795, 6.502, 11.469], [2.147, 1.897, 12.046], [0.748, 8.802, 10.144], [4.459, 1.349, 6.59], [0.225, 10.397, 12.238], [0.972, 0.906, 5.314], [4.467, 8.551, 10.406], [0.024, 10.211, 5.892], [2.264, 4.433, 11.578], [4.045, 9.175, 6.361], [5.621, 2.043, 11.15], [6.815, 3.069, 7.37], [0.403, 8.743, 5.371], [2.076, 5.134, 7.73], [9.358, 0.05, 8.582], [3.682, 5.298, 7.952], [0.218, 3.483, 5.177], [10.279, 6.094, 5.488], [7.656, 1.917, 5.251], [4.629, 7.594, 11.711], [-0.63, 3.866, 17.326], [7.705, 4.782, 11.657], [4.516, 3.061, 11.726], [0.621, 7.326, 6.111], [3.768, 5.373, 9.571], [6.974, 2.228, 12.024], [5.383, 9.817, 10.062], [6.853, 9.391, 10.591], [2.228, 7.192, 5.9], [0.217, 8.802, 11.706], [4.264, 2.882, 6.061], [7.805, 0.562, 6.115], [8.265, 0.832, 7.66], [9.796, 2.642, 10.116], [5.979, 2.404, 9.63], [6.508, 4.933, 9.314], [6.435, 10.212, 6.111], [4.238, 3.925, 7.319], [2.618, 5.721, 10.68], [4.31, 6.599, 7.199], [1.341, 6.359, 9.912], [3.308, 7.849, 6.909], [3.041, 3.245, 12.32], [1.162, 7.72, 8.997], [9.838, 1.053, 9.762], [7.058, 3.302, 5.799], [8.152, 8.483, 10.362], [3.225, 6.763, 11.73], [5.545, 3.432, 5.182], [0.199, 7.421, 7.695], [9.539, 2.857, 11.72], [6.602, 5.716, 18.875], [9.032, 7.254, 20.898], [3.468, 3.795, 23.005], [-0.414, 3.798, 24.48], [5.126, 8.983, 20.455], [2.554, 7.197, 19.259], [4.883, 5.55, 22.522], [2.354, 5.545, 22.717], [2.028, 0.294, 24.528], [3.833, 0.106, 17.32], [6.131, 2.044, 24.106], [-0.079, 5.524, 20.417], [7.605, 5.546, 22.718], [6.132, 9.044, 24.106], [0.477, 1.594, 14.621], [1.035, 0.356, 20.46], [3.739, 5.539, 19.012], [7.277, 7.294, 24.53], [4.837, 3.798, 24.478], [4.881, 2.048, 22.52], [2.582, 3.864, 19.327], [0.883, 9.043, 24.107], [3.713, 0.166, 20.655], [8.995, 3.782, 20.598], [0.882, 5.544, 24.108], [3.469, 7.296, 23.007], [8.989, 0.362, 20.86], [9.368, 1.552, 18.596], [0.882, 2.045, 24.106], [-0.414, 0.298, 24.479], [1.298, 2.241, 18.749], [8.72, 3.795, 23.006], [8.718, 7.297, 23.006], [-0.414, 7.3, 24.482], [-0.368, 2.049, 22.522], [7.16, 3.802, 16.88], [9.058, 9.063, 18.968], [7.728, 7.331, 19.367], [7.595, 3.972, 19.012], [2.355, 9.044, 22.718], [1.263, 5.496, 18.806], [0.152, 2.035, 16.894], [7.278, 0.294, 24.528], [1.048, 3.8, 20.708], [7.743, 0.277, 19.049], [3.818, 2.203, 18.956], [2.027, 7.292, 24.53], [2.354, 2.047, 22.717], [6.338, 7.372, 20.808], [7.604, 9.046, 22.718], [2.522, 0.525, 18.943], [2.028, 3.794, 24.531], [1.188, 0.298, 17.145], [8.718, 0.296, 23.004], [6.523, 8.888, 18.776], [5.242, 2.091, 20.392], [6.263, 0.228, 20.5], [3.467, 0.296, 23.005], [4.836, 0.3, 24.478], [-0.367, 5.55, 22.523], [7.604, 2.046, 22.716], [4.836, 7.298, 24.481], [-0.032, 9.098, 20.403], [-0.367, 9.048, 22.522], [1.023, 7.295, 20.613], [3.689, 7.386, 20.9], [6.133, 5.544, 24.107], [4.883, 9.048, 22.523], [2.068, 8.337, 15.824], [3.758, 3.766, 20.932], [7.278, 3.794, 24.53], [-0.144, 2.031, 20.361], [6.128, 1.928, 15.036], [8.191, 3.58, 13.934], [9.102, 5.755, 18.787], [0.066, 7.455, 17.497], [10.012, 9.389, 15.658], [5.198, 8.548, 15.897], [8.92, 5.963, 15.855], [6.79, 2.108, 18.975], [4.142, 8.502, 18.674], [2.949, 5.965, 14.444], [0.745, 8.992, 16.742], [1.12, 5.477, 16.01], [2.76, 4.456, 15.408], [4.09, 4.522, 16.426], [2.437, 10.217, 13.938], [5.184, 5.59, 20.454], [1.542, 9.026, 18.794], [-0.368, 5.66, 16.976], [1.073, 8.008, 12.759], [6.269, 3.863, 20.558], [8.795, 1.651, 15.97], [1.328, 0.84, 13.311], [1.765, 3.138, 16.292], [3.093, 3.316, 13.923], [4.534, 8.339, 13.102], [5.243, 9.513, 17.275], [6.666, 0.114, 17.164], [2.753, 7.878, 13.846], [7.504, 2.767, 15.49]]}, "run_times": ["melt and quench of 2 cells with the learned potential PET-MAD, 64 runs (173 atoms): 3,276 to 6,754 s each on 4 vCPUs (AMD EPYC).", "r²SCAN relaxation, 128 runs (173 atoms): 110 to 1,056 s each on 16 vCPUs (AMD EPYC, Intel Xeon).", "HSE06 single point, 4 runs (173 atoms): 512 to 878 s each on 16 vCPUs (AMD EPYC, Intel Xeon)."]}